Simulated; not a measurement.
{"property": "core-level binding energies and their shifts (XPS)", "surface": "GaAs(110), with one OH on each top Ga and one H on each top As", "species": "The face's own top atoms, with nothing added.", "structure_from": "r²SCAN+rVV10 in our DFT code relaxed it.", "slab": "The slab was cut from the bulk crystal, with 5 atomic layers and the same ending on its back. That and the lowest 2 atomic layers are held. The best arrangements from annealing with the learned potential PET-MAD-S were at most 0.01 eV lower in DFT. Here its cell has 30 Ga, 30 As, 12 O and 24 H in all, on 1.35 nm². The clean face is metastable, as a rearranged form of a slab of 96 atoms lies about 0.8 eV lower in r²SCAN+rVV10.", "definition": "A binding energy is the energy that takes one electron out of that atom's core shell, with the other electrons relaxed and the nuclei held, as in the main line of an X-ray photoelectron spectrum (XPS). It counts from the clean face's vacuum level, with the substrate's own lines held where they are on the clean face, as spectra are aligned in practice. A measured spectrum counts from the sample's Fermi level, and so lies several eV lower, so it's the distances between the lines here, the substrate's included, that compare with one. A shift is this line less the other, so that a positive one is a higher binding energy. Its initial-state part is the change in the depth of the shell's Kohn–Sham level without a hole, and its final-state part is the rest, which is negative where the hole is better screened. Satellites, multiplets and vibrations are left out.", "method": "Plane-wave PAW DFT in VASP 6.6.1, in r²SCAN, HSE06 and PBEsol, all on that one structure, with a cutoff of 450 eV, real-space projectors, Gaussian smearing of 0.05 eV, a shifted 2×2 mesh, and the Coulomb kernel cut off across the vacuum. The PAW files are Ga_d, As_GW, O and H. Each energy is the difference of two self-consistent total energies, with and without the hole (ΔSCF). The hole is spherical and has no spin, and the rest of the core is frozen. The runs have no spin. The electron leaves the slab. Our own classical correction turns the thin slab, with a hole in every cell, into a thick solid with one hole. It treats the hole as a charge in a layered dielectric (after Komsa and Pasquarello, Phys. Rev. Lett. 110, 095505, 2013), whose permittivity is the slab's own answer to a field in r²SCAN. With a hole the bands' fillings are held, with few or no empty bands, so VASP's warnings of too few bands and of their order are expected. The energy is minimised until a step gains under 3 meV, or for at most 16 steps (twice, if those still gain over 30), in PBEsol from the ground state's orbitals, and then in each other functional from the last one's. That aims at the state which grows out of the ground state, though where the hole pulls an empty level down, electrons can drift into it. HSE06 took one point of that mesh, plus r²SCAN's change from there to the whole mesh. Charges are Bader's, from critic2, and count the hole's own. They're only a rough guide to a shift, since a hole makes its atom's basin swell, and the border between two atoms of one element moves easily. A bond here is a distance within about 0.4 Å of the sum of two covalent radii.", "scale": "The calculation gives only differences, so each functional is made to match one measured line of each element, which no shift depends on: O 1s at 539.9 eV in H2O gas (as given by Ozaki et al., 2016); Ga 2p3/2 at 1116.4 eV from the Fermi level in gallium (as given by the X-Ray Data Booklet), with HSE06 made to match r²SCAN on GaMe3 gas instead; As 3d5/2 at 41.7 eV from the Fermi level in arsenic (as given by the X-Ray Data Booklet), with HSE06 made to match r²SCAN on AsH3 gas instead. ", "known_errors": "Our lab check was on bare and ended faces of Si, Ge, diamond and SiC, small organic molecules on Si and Ge, and bare III–V faces. r²SCAN missed 31 measured shifts between two lines of one element in one sample by 0.12 eV on average, or 25% of their mean size (HSE06 by 0.12 eV and PBEsol by 0.14 eV), and by 0.6 at most, and had the right sign in 24 of the 25 of 0.2 eV or more. It missed 6 distances between lines of unlike elements by 0.17 eV on average, or 0.06% (HSE06 by 0.16 eV and PBEsol by 0.24 eV), and by 0.3 at most. In a change of those from one species or surface to another it missed by 0.23 eV, or 25% of the changes' mean size. That met our own marks. It had no case like this one, with such a species on this sort of substrate, so these values' errors may be larger. The scale of Ga and As is set in a metallic crystal, and carries over to other materials less well. On such scales r²SCAN's binding energies of gases were off from measurements by -0.1 to +0.1 eV for Sn, -1.2 to -0.3 eV for Ti, -1.1 to -0.3 eV for Cr, +0.3 to +0.4 eV for Fe and +0.2 to +0.9 eV for Co (at most 0.3%), and no other element was tested. A distance between such a line and another element's has that error too, and shifts between like compounds should be surer. On the molecules by which we chose the PAW files, r²SCAN's shifts differed on average from those of all-electron PySCF, whose whole core relaxes, by 0.03 eV for O (2%; 8 molecules; 0.05 eV in the final-state part alone), 0.04 eV for Ga (2%; 4 molecules; 0.29 eV in the final-state part alone) and 0.07 eV for As (3%; 3 molecules; 0.03 eV in the final-state part alone). In tests on a few insulators and semiconductors, a line moved by 0.03 eV on average and 0.16 at most with the holes twice as far apart, at the same coverage (21 holes, in PBEsol); by 0.03 eV on average and 0.10 at most with a thicker slab (9 holes, in PBEsol); by 0.01 eV on average and 0.08 at most with a finer k-mesh (15 holes, in PBEsol); by 0.03 eV on average and 0.13 at most with a cutoff of 600 eV and exact projectors (9 holes, in r²SCAN). Between our thin slabs of one compound, the distance of the substrate's own lines from each other varies by up to about 0.4 eV (0.7 in SrTiO₃). A line also depends on its structure: bonds 0.02 Å shorter moved one molecule's Hf 4f by 0.22 eV.", "substrate": {"about": "Its own lines are of a hole on one atom near the clean slab's middle, which is only 5 Å under its outermost atoms, moved by their initial-state shifts to the mean of that element's atoms there.", "binding_energy_eV": {"Ga 2p3/2": {"r²SCAN": 1121.82, "HSE06": 1121.91, "PBEsol": 1121.65}, "As 3d5/2": {"r²SCAN": 45.8, "HSE06": 45.9, "PBEsol": 45.85}}, "electronic_permittivity_in_the_slab's_middle_in_r²SCAN": 10.3}, "lines": [{"line": "O 1s", "atom": "O1", "which_is": "O bonded to H and Ga", "atoms_like_it_with_itself": 6, "bond_lengths_ang": {"H": [0.96], "Ga": [1.82]}, "height_over_the_clean_face's_outermost_heavy_atom_ang": 0.0, "binding_energy_eV": {"r²SCAN": 535.69, "HSE06": 535.67, "PBEsol": 535.7}, "in_r²SCAN": {"bader_charge_without_and_with_the_hole_e": [-1.28, -0.77], "correction_for_the_hole's_images_already_included_eV": 2.35}}, {"line": "Ga 2p3/2", "atom": "Ga2", "which_is": "Ga bonded to O and 3 As", "atoms_like_it_with_itself": 6, "bond_lengths_ang": {"O": [1.82], "As": [2.44, 2.44, 2.45]}, "height_over_the_clean_face's_outermost_heavy_atom_ang": -1.4, "binding_energy_eV": {"r²SCAN": 1121.86, "HSE06": 1121.95, "PBEsol": 1121.68}, "shifts": [{"from": "the substrate's own line", "eV": {"r²SCAN": 0.04, "HSE06": 0.04, "PBEsol": 0.03}, "initial-state_part_in_r²SCAN_eV": -0.42, "final-state_part_in_r²SCAN_eV": 0.46}], "in_r²SCAN": {"bader_charge_without_and_with_the_hole_e": [1.1, 1.12], "correction_for_the_hole's_images_already_included_eV": 2.15}}, {"line": "As 3d5/2", "atom": "As3", "which_is": "As bonded to H and 3 Ga", "atoms_like_it_with_itself": 6, "bond_lengths_ang": {"H": [1.5], "Ga": [2.44, 2.44, 2.45]}, "height_over_the_clean_face's_outermost_heavy_atom_ang": -1.6, "binding_energy_eV": {"r²SCAN": 46.33, "HSE06": 46.42, "PBEsol": 46.31}, "shifts": [{"from": "the substrate's own line", "eV": {"r²SCAN": 0.53, "HSE06": 0.52, "PBEsol": 0.46}, "initial-state_part_in_r²SCAN_eV": 0.15, "final-state_part_in_r²SCAN_eV": 0.38}], "in_r²SCAN": {"bader_charge_without_and_with_the_hole_e": [-0.29, -0.38], "correction_for_the_hole's_images_already_included_eV": 2.16}}], "agreement_of_the_functionals": {"shifts_whose_sign_they_agree_on": 1, "shifts_whose_sign_they_disagree_on": 0, "other_shifts_within_0.1_eV_of_zero_in_one_or_more": 1, "their_mean_span": "0.04 eV, or 14% of the shifts' mean size"}, "structure": {"about": "In Å, with z along the outward normal. The atoms with lines are numbered, and the slab's nearest atoms follow.", "cell_ang": [[11.98, 0.0, 0.0], [0.0, 11.295, 0.0], [0.0, 0.0, 22.0]], "atoms": ["O1 0.00 0.00 0.00", "Ga2 0.14 1.10 -1.43", "As3 -5.85 -3.14 -1.55", "H 0.82 -0.05 0.50", "H -5.83 -2.24 -0.35", "Ga -3.85 -4.54 -1.43", "Ga -7.84 -4.55 -1.43", "As -1.85 2.50 -1.56", "As 2.14 2.50 -1.55", "Ga -5.86 -1.66 -3.50", "As 0.13 -0.25 -3.48", "H -1.83 -2.24 -0.36", "H -9.82 -2.24 -0.35", "H -3.16 -0.04 0.50", "H -1.83 3.41 -0.35", "H 2.16 3.41 -0.35", "O -3.98 -5.65 0.00", "H -7.17 -5.69 0.51"]}, "run_times": ["the ground state of a slab in VASP, in PBEsol and then r²SCAN, with its answer to a field (96 atoms): 958 s on 16 vCPUs (AMD EPYC).", "the ground state of a slab in VASP, in PBEsol and then r²SCAN and then HSE06 (96 atoms): 2,106 s on 16 vCPUs (AMD EPYC).", "a core hole of a slab in VASP, in PBEsol and then r²SCAN, 5 runs (96 atoms): 464 to 641 s each on 16 vCPUs (AMD EPYC).", "a core hole of a slab in VASP, in PBEsol and then r²SCAN and then HSE06, 5 runs (96 atoms): 786 to 1,166 s each on 16 vCPUs (AMD EPYC)."]}